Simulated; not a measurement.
{"formula": "ZrN", "space_group": "Fm-3m", "property": "surface energy and work function", "of": {"face": "(1 1 1)", "termination": "half a plane of Zr, with N at 1.32 Å beneath it as cut"}, "method": {"name": "r²SCAN on a slab", "program": "dft", "known_error": "In our r²SCAN tests, work functions were 0.2 eV too low on average and up to 0.7 (37 faces of 16 crystals), and five elements' mean surface energies within 21% of measurement; compounds' are untested."}, "notes": ["The surface stress is rough: in our test on one face of a metal, it went from 0.8 to 1.9 N/m with the mesh and the thickness.", "The cut leaves half of one plane on each side, and a face that ends in a whole plane can have very different values.", "The cut breaks 54.9 Zr–Zr (3.24 Å) and 32.9 Zr–N (2.29 Å) bonds per nm², for the two new faces together.", "The slab is bare and stoichiometric. A learned potential (PET-OMat) chose its cut and starting positions, from which r²SCAN relaxed it. A reconstruction may have been missed, and no other thickness was tried."], "caution": "The crystal's structure or ground state is in some doubt; see the notes after the results.", "structure": {"cell": {"a": 4.586}, "sites": [["Zr", "4a", 0, 0, 0], ["N", "4b", 0.5, 0.5, 0.5]], "relaxed_in": "r²SCAN", "starting_structure": "a measured one from the Crystallography Open Database", "slab": {"atoms": 24, "thickness_A": 15.9, "surface_cell": {"a": 3.24, "b": 5.62, "gamma": 90.0}}}, "values": {"surface_energy_J_per_m2": 2.91, "work_function_eV": 3.85, "tensile_surface_stress_averaged_over_directions_N_per_m": 0.5, "outer_atoms_move_out_from_slab_middle_A": {"Zr": -0.25}}, "measured": ["Measured on ZrN (Fm-3m): work function 3.9 eV."], "ground_state": {"method": "r²SCAN", "program": "dft", "energy_above_hull_meV_per_atom": 0, "magnetic_order": "none"}, "notes_on_the_results": {"notes": ["The remaining notes are on the crystal's structure and ground state.", "Learned potentials relaxed some other structures of this formula and put them higher, and DFT didn't calculate them, so one may still be lower."]}, "run_times": {"this_property": ["The learned potential PET-OMat, screening and relaxations of candidate slabs, 3 runs (at most 112 atoms): from 16 s (1 face) to 27 s (7 faces) on 16 vCPUs, summing to 65 s.", "r²SCAN relaxation in a fixed cell, 4 runs (cell with vacuum): from 13 s (14 atoms, 144 k-points, 4 steps) to 2.6 min (24 atoms, 84 k-points, 7 steps) on 16 vCPUs, summing to 6.0 min.", "r²SCAN single point, 5 runs: from 11 s (14 atoms, 289 k-points, cell with vacuum) to 29 s (4 atoms, 4,250 k-points) on 4 vCPUs (AMD EPYC), summing to 96 s.", "r²SCAN single point, 3 runs (cell with vacuum): from 33 s (20 atoms, 204 k-points) to 38 s (24 atoms, 170 k-points) on 16 vCPUs, summing to 1.8 min.", "Together these used 2.5 vCPU-hours.", "These runs were for 4 cuts of its faces together."]}}